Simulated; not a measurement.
{"formula": "Fr2KU2Si4O14", "space_group": "Cmmm", "property": "altermagnetism and spin splitting", "method": {"name": "r²SCAN+U (U = 1 eV on uranium)", "program": "dft", "known_error": "Its classing of a given order agreed with a second analysis for all 137 antiferromagnets in our tests, so it is as sure as the calculated order and structure."}, "notes": ["These values belong to the calculated collinear order, which may well not be the real one, and another order would have others.", "The values leave out spin–orbit coupling.", "The remaining notes are on the crystal's structure and ground state.", "Nearly all the compounds of Fr from which the hull is built are copies of like elements' compounds, so a missing competing phase is likelier than usual.", "The moments on uranium are the spins alone, without the orbital moment, which opposes the spin and is usually as large or larger. The real moments on uranium, and their order, may be quite different, or they may vanish.", "r²SCAN+U can choose the wrong magnetic order, or give one to a crystal that really has none."], "caution": "The crystal's structure or ground state is in some doubt; see the notes after the results.", "structure": {"cell": {"a": 8.527, "b": 11.776, "c": 7.63}, "sites": [["Fr", "4i", 0, 0.2797, 0], ["K", "2c", 0.5, 0, 0.5], ["U", "4f", 0.25, 0.25, 0.5], ["Si", "8o", 0.1902, 0, 0.2056], ["O", "4g", 0.248, 0, 0], ["O", "4j", 0, 0.2547, 0.5], ["O", "4k", 0, 0, 0.2037], ["O", "16r", 0.2419, 0.3863, 0.2946]], "relaxed_in": "r²SCAN+U (U = 1 eV on uranium)", "starting_structure": "a guess, made by putting other elements into another crystal's structure, with its cell estimated from like compounds, by learned potentials and a fit to DFT's volumes"}, "values": {"is_altermagnet": false, "largest_spin_moment_within_a_sphere_μB": 1.28}, "ground_state": {"method": "r²SCAN+U", "program": "dft", "energy_above_hull_meV_per_atom": 0, "magnetic_order": "antiferromagnetic"}, "notes_on_the_results": {"notes": ["In the calculated order, spins are parallel out to 4.26 Å, and opposed in all of the U–U pairs at 5.89 Å and in all at 7.27 Å. The real crystal's pattern can be another.", "It isn't an altermagnet, since a translation takes one spin's atoms to the other's, which makes the two spins' bands the same at every k-point. None of the orders that were searched is one.", "The remaining notes are on the crystal's structure and ground state.", "The crystal comes out as a metal with its U, which suits insulators: a U favours moments, and an order of charges or orbitals that would open a gap can be missed."]}}